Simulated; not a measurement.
{"formula": "LaFeCoGe2", "space_group": "I-4m2", "property": "plasma frequency and Fermi velocity", "method": {"name": "r²SCAN", "program": "The DFT code and BoltzTraP2 26.3.1", "known_error": "In our tests on 28 metals, its plasma frequencies missed the measured ones by 13% in the median and were mostly too high, most of all in the magnets Fe and FeSn, at 1.7 and 2.6 times the measured."}, "notes": ["BoltzTraP2 interpolated the bands from 522 irreducible k-points. The sums over the Fermi surface are at 300 K, without spin–orbit coupling, averaged over magnetic domains. The plasma frequency is Drude's, unscreened. All electrons are taken to have one mean free path λ, which isn't calculated. Correlations that make electrons heavier are left out.", "These are the figures of the magnetic order that is given, and can change much with that order.", "The remaining notes are on the crystal's structure and ground state.", "r²SCAN puts the magnetic metals Cr, Fe and Co too low in energy beside many of their compounds, so one that has been made can seem unstable, most of all where that element is among its competing phases.", "r²SCAN can give a metal moments that are too large, or that the real one lacks, and can choose the wrong order."], "caution": "The crystal's structure or ground state is in some doubt; see the notes after the results.", "structure": {"cell": {"a": 4.151, "c": 10.388}, "sites": [["La", "2a", 0, 0, 0], ["Fe", "2c", 0, 0.5, 0.25], ["Co", "2d", 0, 0.5, 0.75], ["Ge", "4e", 0, 0, 0.3682]], "relaxed_in": "r²SCAN", "starting_structure": "a calculated one from the Alexandria database"}, "values": {"plasma_frequency_eV": 1.54, "rms_fermi_velocity_1e5_m_per_s": 1.81, "resistivity_times_mean_free_path_1e-16_ohm_m2": 42.8, "lowest_plasma_frequency_eV": 1.26, "highest_plasma_frequency_eV": 1.99, "resistivity_times_mean_free_path_along_best_axis_1e-16_ohm_m2": 29.4, "resistivity_times_mean_free_path_along_worst_axis_1e-16_ohm_m2": 55.5}, "ground_state": {"method": "r²SCAN", "program": "dft", "energy_above_hull_meV_per_atom": 79, "magnetic_order": "antiferromagnetic"}, "notes_on_the_results": {"notes": ["The plasma frequency is 1.26 eV in the ab plane and 1.99 along c, with a root mean square of 1.54. On their own k-mesh, these sums have 0.50 states per eV and atom at the Fermi level.", "The resistivity times λ is 55.5 × 10⁻¹⁶ Ω m² in the ab plane and 29.4 along c, with a harmonic mean of 42.8.", "The remaining notes are on the crystal's structure and ground state.", "In its magnetic order, a distortion strains the crystal by up to 0.8%, which is averaged out in the structure that is given."]}, "run_times": {"this_property": ["r²SCAN single point with band energies, 5 runs (10 atoms, 560 k-points, spin-polarised): from 30 s (bands at 84 k-points) to 62 s (bands at 522 k-points) on 16 vCPUs (AMD EPYC), summing to 4.0 min.", "BoltzTraP2, band interpolation and Boltzmann transport, 3 runs (10 atoms, 10 bands): from 5 s (207 irreducible k-points) to 6 s (522 irreducible k-points) on 4 vCPUs (AMD EPYC), summing to 17 s.", "Together these used 64 vCPU-minutes."]}}